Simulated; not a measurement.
{"formula": "ScCo4In", "space_group": "P6_3mc", "property": "magnetocrystalline anisotropy and orbital moments", "method": {"name": "r²SCAN with spin–orbit coupling, in the projected form, by second variation, summed by tetrahedra, without the spins' canting", "program": "dft", "known_error": "On 20 ferromagnetic metals in our tests, given their measured structures and orders, it had the measured easy direction for 16 and the anisotropy constant within a factor of two for 10, but another order can reverse its sign. r²SCAN has no unique form for spins that can tilt. On 60 random magnets with small cells, in the DFT code but with smearing, older PAW data and coarser k-meshes, the spin–orbit part in its multicollinear form, which we trust less, differed from the projected form's by a median of 21%, and had the other sign for 6."}, "notes": ["The anisotropy field is 2K/M, the magnetic hardness is √(K/μ₀M²), and the bound on the energy product is for a coercivity as large as that field.", "The anisotropy is for 0 K, and includes the dipolar energy. We haven't tested the orbital moments against measurements.", "An element's sites are numbered as they come in the structure.", "The remaining notes are on the crystal's structure and ground state.", "r²SCAN puts the magnetic metals Cr, Fe and Co too low in energy beside many of their compounds, so one that has been made can seem unstable, most of all where that element is among its competing phases.", "r²SCAN can give a metal moments that are too large, or that the real one lacks, and can choose the wrong order."], "values": {"anisotropy_constant_MJ_per_m3": 0.56, "anisotropy_energy_meV_per_magnetic_atom": 0.073, "easy_axis": "c", "direction_is_clear_of_the_k_point_error": true, "anisotropy_field_T": 1.5, "magnetic_hardness_parameter": 0.91, "bound_on_the_energy_product_kJ_per_m3": 170, "spin_magnetisation_T": 0.92, "orbital_moments_μB": {"spins along c": {"Sc1": -0.016, "Sc2": -0.017, "Co1": 0.11, "Co2": 0.099, "Co3": 0.094, "Co4": 0.087}, "spins along a": {"Sc1": -0.016, "Sc2": -0.017, "Co1": 0.091, "Co2": 0.087, "Co3": 0.089, "Co4": 0.092}}}, "structure": {"cell": {"a": 4.893, "c": 15.984}, "sites": [["Sc", "2a", 0, 0, 0], ["Sc", "2b", "1/3", "2/3", 0.2498], ["Co", "2b", "1/3", "2/3", 0.7177], ["Co", "2b", "1/3", "2/3", 0.9668], ["Co", "6c", 0.1647, 0.8353, 0.8425], ["Co", "6c", 0.4987, 0.5013, 0.0923], ["In", "2a", 0, 0, 0.1872], ["In", "2b", "1/3", "2/3", 0.4369]], "relaxed_in": "r²SCAN", "starting_structure": "a calculated one from the Open Quantum Materials Database"}, "ground_state": {"method": "r²SCAN", "program": "dft", "energy_above_hull_meV_per_atom": 6, "magnetic_order": "ferromagnetic"}, "notes_on_the_results": {"notes": ["Spin–orbit coupling is added to the collinear state by second variation. In r²SCAN the spin moments within atomic spheres are Sc1 −0.32, Sc2 −0.33, Co1 1.88, Co2 1.89, Co3 1.88, Co4 1.89 μB. The magnetic atoms are taken to be those of Co1, Co2, Co3 and Co4.", "The easy axis is c. Spins at right angles to it, along a, cost 0.073 meV per magnetic atom more, so K = 0.56 MJ/m³, to within about 0.02 from the k-points and how they are summed.", "In meV per magnetic atom, the energy along a less that along c is made of +0.067 from spin–orbit coupling in second variation with smearing, +0.006 from removing the smearing and +0.000 from the dipolar fields between the atoms (without a sample's shape). Half the change in each element's spin–orbit energy is Sc +0.000, Co +0.060, In +0.006. That splits what two elements cause together equally between them, and would add up to the first part if second order were exact.", "Orbital moments are means over a site's atoms, projected on orthogonalised (Löwdin) atomic orbitals, in second variation, and positive where parallel to the atom's spin.", "The dipolar part is summed over the spin density of the run without spin–orbit coupling. It leaves out each atom's field on itself, taking an atom to be all the points that lie nearest to it.", "In its projected form, r²SCAN sees the spin density only along the direction that is being tested, so a tilt of the spins away from that direction has no exchange field. Symmetry lets the spins cant when they lie along some of these directions. The projected form leaves out the energy of that canting, which can exceed the whole anisotropy, and reverse its sign.", "The finest k-mesh has 5,184 points. The directions' energies are summed on it by tetrahedra, which have no smearing but converge more slowly with the k-mesh. The density, the spin and orbital moments and the elements' shares have a Gaussian smearing of 0.1 eV. The PAW data and the cutoff, of 561 eV, are the defaults of the DFT code."]}, "run_times": {"this_property": ["r²SCAN single point (24 atoms, 192 k-points, spin-polarised): 76 s on 8 vCPUs (Intel Xeon).", "NumPy and SciPy, dipolar sum over the spin density: 17 s on 8 vCPUs (Intel Xeon).", "r²SCAN single point with force-theorem magnetic anisotropy, continued from the converged state, 2 runs (24 atoms, 192 k-points, spin-polarised): 12 min (1,536-point k-mesh for the non-self-consistent bands) and 20 min (5,184-point k-mesh for the non-self-consistent bands) on 8 vCPUs (Intel Xeon).", "Together these used 4.6 vCPU-hours."]}}